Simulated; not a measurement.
{"film": "amorphous In–Ga–Zn oxide (In:Ga:Zn = 3:2:1)", "defect": "one added H", "method": "Plane-wave PAW DFT in VASP 6.6.1, with the potentials In_d, Ga_d_GW, Zn, O and H, at 450 eV, in a periodic amorphous cell of about 72 metal atoms, made self-consistent at the one k-point (¼, ¼, ¼). Each run begins with a rough one in PBEsol, which in a charged cell gives a BRMIX warning, as it starts from neutral atoms. Every run is a single point at a structure that r²SCAN relaxed in our DFT code, in a cell that a learned potential had quenched. A defect's structure is a minimum from a search about one site. It needn't be the lowest there, nor its charge the stable one. The cell has one defect for about 100 O, and a uniform background cancels any charge. Its O are matched to the perfect film's by the least movement, which also names any vacant site, and a distance from the defect is from the nearest of that site and its H. r²SCAN and LAK are meta-GGAs, and HSE06 is a screened hybrid. A shift is a core electron's binding energy, as XPS sees it, less its element's mean in the perfect cell. An initial-state shift has no hole, and is that of the depth of r²SCAN's 1s level, for the metals too. A shift with the hole comes from the cost in total energy of taking an electron from one atom's O 1s, In 3d, Ga 2p or Zn 2p shell and out of the cell, while the valence electrons relax, without spin, and the atoms and the other core electrons are held. That cost less the 1s level's depth is set against its mean over eight O, or two atoms of that metal, drawn at random from the perfect cell, and the difference is added to the initial-state shift. A defect's cell is aligned with the perfect one on the levels of the half of the atoms that lie furthest from the defect. The atoms described are any hydroxyl's O, the nearest metal to any H on metal and, where electrons are trapped, the nearby metal or pair of metals whose spheres gain most s electrons in r²SCAN. Beside an H, those must also match the metals that hold the electrons in our DFT code. If that leaves no O or no metal, the most changed one is added, which is that within 4 Å whose 1s level the defect moves most, up or down. In, Ga and Zn count as bonded to O within 2.65, 2.35 and 2.5 Å, and to H within 2.45, 2.2 and 2.25, and H to O within 1.3.", "film's_making": "The film is modelled by 8 cubic, periodic and stoichiometric cells of 174 atoms, with no surface and no hydrogen of their own. A learned potential cooled each from a melt, at 10 K/ps from 1,900 to 700 K, at no pressure. r²SCAN relaxed the cells to zero pressure, though a cube keeps a shear stress of about 1 GPa, and aged them: it put a vacancy (neutral, and +2) or a proton at each O, or a hydride beside each metal atom, relaxed, undid that and relaxed again, and kept any form that was over 0.04 eV lower with no O–O or metal–metal bond. A wider search can still find lower ones. A sputtered or ALD film isn't made so, and its structure may differ.", "known_errors": "An initial-state shift can have the wrong sign beside a defect: in our first 450 or so defects, r²SCAN's hole added 0.4 to 1.0 eV at a hydroxyl, and took 0.3 to 1.0 eV from a metal with trapped electrons, 0.2 ± 0.1 from a hydride's metal and 0.1 ± 0.2 from an O beside a vacancy. Beside a charged defect that was alone, with no free carriers, the shifts would be roughly 0.2 eV higher for each positive charge and lower for each negative one, which can be 100% of them, and that isn't added. The few drawn atoms leave the zero of the shifts with a hole unsure by about 0.04 eV, or 8% of a shift of 0.5 eV. In five defects' cells, a cutoff of 600 eV or four k-points moved r²SCAN's shifts by at most 0.01 eV, or 2% of their mean size. Between gases, such shifts were within about 5% of those of PySCF with all electrons, though each metal had only two or three gases. No larger cell was tried, and no second code has repeated a film.", "lab_check": "Against hydroxyls' measured O 1s shifts in eight crystalline hydroxides and oxyhydroxides, r²SCAN's were 14% (0.16 eV) off on average, mostly too small, which passes our bar of 25%. LAK's and HSE06's were 12% off. In amorphous InGaZnO₄, ZnGa₂O₄ and ZnAl₂O₄, seven separations of O 1s from a metal's line, less the same in that metal's own oxide, were 92% (0.23 eV) off in r²SCAN, which misses that bar, though the sources themselves scatter by 0.1 to 0.3 eV. The shifts of metal–metal bonds in GaSe and InSe had the right sign and were 33% too small, but are too few for a test. No shift at a vacancy or a hydride was checked.", "series": "XPS shifts: added H atoms in amorphous In–Ga–Zn oxide (In:Ga:Zn = 3:2:1)", "cell": {"name": "cell 2, site 109", "atoms_with_no_defect": "In36 Ga24 Zn12 O102", "side_Å": 13.08, "film's_density_g/cm³": 6.15}, "charge": "−1", "hydrogen_is": "H on metal", "atoms_within_4_Å_of_the_defect_or_described_below,_by_their_numbers_in_this_cell,_xyz_in_Å": "H 174: 0.00 0.00 0.00; In 26: 0.77 -0.78 -1.51; In 20: -0.64 -1.40 1.27; O 150: -0.57 0.46 2.36; O 92: 2.51 -0.02 -0.07; O 114: -0.36 -2.47 -0.58; O 109: -0.91 0.27 -2.47; Ga 53: 2.10 1.76 -0.26; O 126: 0.77 2.49 -1.24; Ga 43: -1.37 1.94 1.78; O 145: -2.16 2.11 0.10; O 161: 1.20 -1.47 2.59; O 94: -2.75 -1.64 1.08; O 127: 1.73 0.62 -2.96; In 13: -2.68 1.31 -1.81; Zn 64: -0.80 3.47 -0.62; Ga 37: 0.15 1.81 -3.13; In 16: 3.24 -1.18 1.66; O 133: 1.50 -2.57 -2.48; In 7: 1.12 0.25 3.79", "about_this_form": ["This form is a minimum in r²SCAN, but not in HSE06. Relaxing it in HSE06 in our DFT code led to another structure, with a move of 0.6 Å. All values here, HSE06's included, are at r²SCAN's structure.", "This form came from a search for H on metal, which usually isn't the lowest at this charge: in r²SCAN a hydroxyl beside a metal–metal bond is often lower."], "atoms": [{"line": "O 1s of atom 126", "is": "the most changed O within 4 Å", "neighbours_(and_how_many_O_each_metal_has)": "Ga at 1.80 Å (4 O), Zn at 1.95 Å (5 O), Ga at 2.10 Å (6 O)", "from_the_defect_Å": 2.88, "in_the_perfect_film": "Ga at 1.79 Å (4 O), Zn at 1.93 Å (5 O), Ga at 2.06 Å (6 O)", "moved_from_there_Å": 0.24, "initial-state_shift_in_r²SCAN_eV": -0.06, "of_which_the_change_from_the_perfect_film_eV": 0.32, "shift_with_the_hole_eV": {"r²SCAN": 0.02, "LAK": 0.04, "HSE06": 0.02}}, {"line": "In 3d of atom 26", "is": "the nearest metal to an H on metal", "neighbours": "O at 2.16, 2.21, 2.23, 2.24 and 2.37 Å; H at 1.87 Å; nearest metal Ga at 3.12 Å", "from_the_defect_Å": 1.87, "in_the_perfect_film": "O at 2.10, 2.16, 2.17, 2.18 and 2.19 Å; nearest metal Ga at 3.11 Å", "moved_from_there_Å": 0.1, "initial-state_shift_in_r²SCAN_eV": 0.23, "of_which_the_change_from_the_perfect_film_eV": 0.04, "shift_with_the_hole_eV": {"r²SCAN": 0.05, "LAK": 0.07, "HSE06": 0.03}}], "other_atoms_within_4_Å": {"columns": "the atom (and its neighbours), its distance from the defect in Å, its initial-state shift in r²SCAN, and the change in that from the perfect film, in eV", "rows": ["In 20 (5 O and 1 H, was 5 O) 2.00 -0.21 0.12", "O 150 (In2Ga) 2.47 -0.30 -0.27", "O 92 (In3Ga, was In2Ga) 2.51 0.22 0.03", "O 114 (In2Zn2, was In2Zn) 2.56 -0.47 -0.18", "O 109 (In3Ga) 2.65 -0.20 -0.05", "Ga 53 (4 O) 2.75 0.28 0.21", "Ga 43 (4 O) 2.96 0.07 -0.02", "O 145 (In2GaZn) 3.03 0.19 0.03", "O 161 (In4) 3.21 -0.14 -0.02", "O 94 (InGaZn) 3.38 -0.41 0.00", "O 127 (In2GaZn) 3.49 -0.33 0.06", "In 13 (6 O) 3.49 -0.07 0.02", "Zn 64 (5 O) 3.62 0.16 0.11", "Ga 37 (6 O) 3.62 -0.11 0.16", "In 16 (6 O) 3.82 -0.01 0.08", "O 133 (In3Zn) 3.87 0.21 -0.24", "In 7 (6 O) 3.96 0.00 0.04"]}, "initial-state_shifts_in_r²SCAN_of_the_cell's_102_O": {"mean_change_from_the_perfect_film_of_the_10_within_4_Å_eV": -0.03, "greatest_eV": {"here": 0.96, "at_the_same_sites_in_the_perfect_film": 0.97}, "number_over_+0.8_eV": {"here": 3, "at_the_same_sites_in_the_perfect_film": 3}}, "rough_addition_to_the_shifts_beside_the_defect_if_it_were_alone,_with_no_background_or_free_carriers,_as_a_point_charge_in_the_film's_calculated_static_permittivity_eV": -0.18, "mean_seconds_for_one_hole_on_16_vCPUs,_with_the_last_two_starting_from_r²SCAN's_orbitals": {"the start in PBEsol": 274, "r²SCAN": 434, "LAK": 538, "HSE06": 3008}, "run_times": ["r²SCAN ground state, with core levels and field gradients, in VASP, 2 runs (174 to 175 atoms): 671 to 746 s each on 16 vCPUs (Intel Xeon).", "single points with a core hole in r²SCAN, then LAK, then HSE06, in VASP, 2 runs (175 atoms): 3,994 to 4,517 s each on 16 vCPUs (AMD EPYC).", "LAK ground state, with core levels and field gradients, in VASP (175 atoms): 917 s on 16 vCPUs (Intel Xeon).", "HSE06 ground state, with core levels and field gradients, in VASP (175 atoms): 3,211 s on 16 vCPUs (Intel Xeon)."]}